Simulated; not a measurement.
{"formula": "Ba2BiFeS5", "space_group": "Pnma", "property": "the elastic constants, and the bulk, shear and Young's moduli, in a hybrid", "method": {"name": "small strains in a hybrid, starting from the crystal as relaxed in r²SCANh", "program": "dft", "run_in": "r²SCANh", "as_run": ["The DFT code strained the relaxed crystal in r²SCANh. Its stresses aren't corrected for its coarse k-mesh, since we make no such correction for a magnetic insulator."], "in_general": "The crystal is strained slightly along each independent direction, in the hybrid that relaxed it and its own magnetic order. Each cell's atoms are relaxed on a coarse k-mesh, and r²SCAN's change of stress on a fine one corrects for that, except in a magnetic or correlated insulator, or where a strain nearly closes r²SCAN's gap. The moduli are Hill's means at 0 K. The DFT code relaxes the crystal and each strained cell's atoms, and gives the stresses. Our own scripts combine them and fit the constants."}, "notes": ["The DFT code strained the relaxed crystal in r²SCANh. Its stresses aren't corrected for its coarse k-mesh, since we make no such correction for a magnetic insulator."], "structure": {"cell": {"a": 12.221, "b": 8.92, "c": 8.986}, "sites": [["Ba", "8d", 0.1768, 0.0085, 0.1168], ["Bi", "4c", 0.4831, 0.25, 0.9702], ["Fe", "4c", 0.4043, 0.25, 0.3252], ["S", "4c", 0.0039, 0.25, 0.9705], ["S", "4c", 0.2259, 0.25, 0.3818], ["S", "4c", 0.2878, 0.25, 0.8742], ["S", "8d", 0.0557, 0.5469, 0.6803]], "relaxed_in": "r²SCANh", "starting_structure": "a measured one from the Crystallography Open Database"}, "values": {"bulk_modulus_in_GPa": 33, "shear_modulus_in_GPa": 20, "Young's_modulus_in_GPa": 49}, "notes_on_the_results": {"notes": ["Elastic constants in GPa (atoms relaxed under strains of about 1%, x along a and y in the plane of a and b, averaged over magnetic domains): C₁₁ = 70.3, C₁₂ = 18.4, C₁₃ = 14.9, C₂₂ = 68.1, C₂₃ = 30.3, C₃₃ = 42.8, C₄₄ = 30.4, C₅₅ = 17.4, C₆₆ = 17.9.", "A polycrystal, by Hill's mean: bulk modulus 33.3 GPa, shear modulus 19.7 GPa, Young's modulus 49.4 GPa, Poisson's ratio 0.25."]}, "run_times": {"this_calculation": ["r²SCANh relaxation in a fixed cell for the elastic constants, 9 runs (72 atoms, 2 k-points, spin-polarised): from 54 s (3 steps) to 3.1 min (6 steps) on 32 vCPUs, summing to 17 min."]}}